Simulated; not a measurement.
{"formula": "La3YO6", "space_group": "Ia-3", "property": "quasiparticle band gap", "method": {"name": "G₀W₀ from r²SCAN, without phonons or spin–orbit coupling, but for the values that name the coupling", "program": "dft", "known_error": "In our tests on 25 oxides such as SnO₂, CaO and LaAlO₃, G₀W₀ from r²SCAN missed 12 measured band gaps by 0.4 eV on average, either way, and lay 0.3 above 13 edges of absorption."}, "notes": ["r²SCAN puts the empty f levels of La among the d levels and mixes the two, which GW on fixed orbitals can't undo. Where those states form the conduction bottom, the gap can come out too wide. In our tests on eleven such crystals, a start from HSE06 gave from 0.7 eV less to 0.5 more than one from r²SCAN, and 0.2 less in the median, where in other wide gaps it gives 0.2 to 0.5 more.", "For the gap with spin–orbit coupling, each band edge is moved as the coupling moves it in r²SCAN.", "Excitons absorb light below this gap: by some tens of meV in a covalent semiconductor, by up to several tenths of an eV in an oxide, and by 1 to 4 eV where molecular ions or separate groups, such as NO₂⁻ or VO₄³⁻, hold them.", "The DFT code gives the quasiparticle levels, and our own scripts extrapolate them in plane waves and k-points and interpolate them onto a denser mesh of k-points."], "structure": {"cell": {"a": 11.192}, "sites": [["La", "24d", 0.2815, 0, 0.25], ["Y", "8a", 0, 0, 0], ["O", "48e", 0.0954, 0.1343, 0.6266]], "relaxed_in": "r²SCAN", "starting_structure": "an ordered model of a disordered alloy, made by putting other elements into a structure from the Materials Project or the Crystallography Open Database and relaxing it with the learned potential PET-OMat"}, "values": {"band_gap_eV": 5.05, "gap_type": "indirect", "valence_top_at": "H", "conduction_bottom_at": "Γ", "least_direct_gap_eV": 5.3, "least_direct_gap_at": "Γ", "numerical_error_eV": 0.1, "quasiparticle_weight_at_valence_top": 0.77, "quasiparticle_weight_at_conduction_bottom": 0.83, "gap_between_the_same_states_in_r²SCAN_eV": 3.48, "gap_between_the_same_states_with_bare_exchange_eV": 12.6, "band_gap_with_spin_orbit_eV": 5.04, "least_direct_gap_with_spin_orbit_eV": 5.22}, "ground_state": {"method": "r²SCAN", "program": "dft", "energy_above_hull_meV_per_atom": 23, "band_gap_eV": 3.48, "magnetic_order": "none"}, "notes_on_the_results": {"notes": ["On 8 k-points, with the screening and the empty bands cut off at 100 eV, G₀W₀'s gap is an unconverged 4.47 eV. Extrapolating the mesh, from 2 and 8 points, changes that by +0.01 eV. Extrapolating the basis, by runs with harder PAW files and cutoffs of up to 260 eV on a coarser mesh, and by a remainder that is fitted to higher cutoffs in small cells, changes it by +0.57 eV. The numerical error is about ±0.10 eV, mostly from the basis.", "Spin–orbit coupling changes r²SCAN's gap by under 0.02 eV.", "The remaining notes are on the crystal's structure and ground state.", "Another structure of this formula, one built by analogy in space group R-3, lies 20 meV per atom below the crystal."]}, "run_times": {"this_property": ["G₀W₀@r²SCAN quasiparticle energies with their ground state, 3 runs (40 atoms): from 1.9 min (2 k-points, 1,752 bands, 100 eV screening cutoff) to 3.8 min (1 k-point, 1,872 bands, 105 eV screening cutoff) on 4 vCPUs (AMD EPYC), summing to 7.7 min.", "G₀W₀@r²SCAN quasiparticle energies with their ground state, 2 runs (40 atoms): 1.8 min (1 k-point, 3,533 bands, 165 eV screening cutoff) and 2.0 min (2×2×2 k-mesh, 1,752 bands, 100 eV screening cutoff) on 16 vCPUs (AMD EPYC).", "G₀W₀@r²SCAN quasiparticle energies with their ground state (40 atoms, 1 k-point, 6,832 bands, 260 eV screening cutoff): 6.4 min on 60 vCPUs (Intel Xeon).", "r²SCAN+SOC single point with band energies (40 atoms, 3×3×3 k-mesh, with a search for the band edges over many further k-points): 46 s on 16 vCPUs (AMD EPYC).", "Together these used 8.1 vCPU-hours."]}}